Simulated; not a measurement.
{"material": "amorphous Al₀.₆Sc₀.₄O₁.₅ on GaSb", "family": "amorphous insulators on silicon, germanium and other cubic channels", "design": {"channel": "GaSb", "host": "Al", "guest": "Sc", "share": 0.4, "nitrogen": 0}, "what": "one periodic stack of amorphous Al₀.₆Sc₀.₄O₁.₅ and GaSb(001), with two interfaces", "formula": "Al42Ga48Sc28O117Sb40", "method": "A stack is periodic, with two abrupt interfaces on GaSb(001), and has no native oxide, interlayer, hydrogen or fixed charge. Both of the channel's faces end in Ga. The insulator has just enough extra anions to take the electrons of the faces' cut bonds. The insulator was melted and quenched between the faces by the learned potential PET-MAD, with every mass set to 25 u, under restraints that keep the channel whole, its back bonds free of anions, the anions apart and the film unpolarised. Then r²SCAN relaxed it for up to about eight steps at one k-point, with the channel's inner planes held, and lined up the two sides by the potentials at their atoms. The insulator's edges are medians over 6 cells of the glass alone, which PET-MAD quenched and r²SCAN relaxed. They are from PBE0 with 1/ε∞ of exact exchange, in one snapshot of PET-MAD's zero-point and 300 K vibrations. The channel's edges are HSE06's at r²SCAN's lattice, with the valence edge raised as spin–orbit coupling raises r²SCAN's. The code is our DFT code, but for the channel's lattice and spin–orbit shift and the glass's ε∞, which are VASP's.", "check_against_measurements": {"summary": "This method failed its check, against internal photoemission from one group on 12 channels and photoemission from seven groups on silicon. Between channels, a change in the insulator's conduction edge over the channel's valence edge was 0.68 eV off (root mean square), where 0.5 was allowed and predicting no change gives 0.70. A change of insulator was 0.69 eV off for electrons, against 0.64, and 0.87 for holes, against 0.92. Without silica, both were about twice as far off as predicting no change. Against internal photoemission, the conduction edges of insulators other than silica lay 0.5 eV too low on silicon, on average, and 0.5 eV too high on germanium. Barriers for holes were 0.7 eV too high on average, and Al₂O₃'s and HfO₂'s on silicon 0.9 to 2.3 eV too high. Nine of the alloy channels weren't compared, SiGe among them. The channel's gap, which the barrier for electrons subtracts, is unchecked, as are the density, the permittivity and the bonds.", "properties": {}}, "caveats": ["The potential feels no long-range field, and it sets where the ions near the interface end up, and so the interface's dipole. Melting eight pairs again in r²SCAN moved their mean barriers by up to 0.7 eV, and the standard errors leave that out.", "A stack has a gap if r²SCAN gives it over 0.3 eV at its one k-point. The others are averaged in, and the mean is unsound if they are the majority.", "By our own rule, a cell is partly crystallised if its cations' strongest Bragg peak is over half a perfect crystal's. Glassy ones have 0.15 to 0.4 of it, and some lie between.", "The hybrid's gaps of these glasses can miss those of real films by about 2 eV either way. Silica's is 9.9 eV against a measured 8.9 (Afanas'ev and Stesmans, 2000)."], "against_photoemission": "This very pair wasn't compared. In the check's Al₂O₃ on GaSb, the insulator's conduction edge over the channel's valence edge is within 0.1 eV of one group's measured value, and the barrier for holes is 1.14 eV above what follows from that group's gap of the insulator. This design may miss by another amount.", "this_stack": {"electron_barrier_ev": 2.084, "hole_barrier_ev": 3.917, "r2scan_gap_at_one_k_point_ev": 1.183}, "mean_of_all_stacks": {"electron_barrier_ev": 2.266, "hole_barrier_ev": 3.733, "percent_with_a_gap": 100.0}, "partly_crystallised": false, "strongest_bragg_peak_of_the_cations": 0.122, "mean_atom_of_the_channel_faces": {"bonds_to_insulator_anions": 2.188, "bonds_to_insulator_cations": 0.25, "bonds_along_the_face": 0.0, "share_with_under_four_bonds": 0.0}, "largest_force_left_ev_angstrom": 0.122, "quench_ps": 14.1, "structure_from_learned_potential": {"lattice_angstrom": [[12.272, 0.0, 0.0], [0.0, 12.272, 0.0], [0.0, 0.0, 32.653]], "sites_fractional": [["Ga", 0.025, 0.0388, 0.4764], ["Ga", 0.2495, 0.2573, 0.4734], ["Ga", 0.0218, 0.5388, 0.4615], ["Ga", 0.2406, 0.7303, 0.464], ["Ga", 0.4792, 0.9845, 0.4641], ["Ga", 0.7519, 0.2306, 0.4757], ["Ga", 0.4845, 0.447, 0.472], ["Ga", 0.7169, 0.7293, 0.4792], ["Sb", 0.1239, 0.3758, 0.424], ["Sb", 0.3667, 0.1292, 0.4234], ["Sb", 0.1239, 0.8844, 0.4267], ["Sb", 0.388, 0.6123, 0.4257], ["Sb", 0.6365, 0.3654, 0.4247], ["Sb", 0.8742, 0.1154, 0.4252], ["Sb", 0.6277, 0.8707, 0.4231], ["Sb", 0.8671, 0.6397, 0.4216], ["Ga", 0.9973, 0.2496, 0.3778], ["Ga", 0.2488, 0.9983, 0.3763], ["Ga", 0.0013, 0.7564, 0.3766], ["Ga", 0.2521, 0.4993, 0.3772], ["Ga", 0.5012, 0.2503, 0.3771], ["Ga", 0.7483, 0.9968, 0.376], ["Ga", 0.5009, 0.7473, 0.3769], ["Ga", 0.7533, 0.5021, 0.3766], ["Sb", 0.125, 0.125, 0.3289], ["Sb", 0.375, 0.375, 0.3289], ["Sb", 0.125, 0.625, 0.3289], ["Sb", 0.375, 0.875, 0.3289], ["Sb", 0.625, 0.125, 0.3289], ["Sb", 0.875, 0.375, 0.3289], ["Sb", 0.625, 0.625, 0.3289], ["Sb", 0.875, 0.875, 0.3289], ["Ga", 0.0, 0.0, 0.2819], ["Ga", 0.25, 0.25, 0.2819], ["Ga", 0.0, 0.5, 0.2819], ["Ga", 0.25, 0.75, 0.2819], ["Ga", 0.5, 0.0, 0.2819], ["Ga", 0.75, 0.25, 0.2819], ["Ga", 0.5, 0.5, 0.2819], ["Ga", 0.75, 0.75, 0.2819], ["Sb", 0.125, 0.375, 0.2349], ["Sb", 0.375, 0.125, 0.2349], ["Sb", 0.125, 0.875, 0.2349], ["Sb", 0.375, 0.625, 0.2349], ["Sb", 0.625, 0.375, 0.2349], ["Sb", 0.875, 0.125, 0.2349], ["Sb", 0.625, 0.875, 0.2349], ["Sb", 0.875, 0.625, 0.2349], ["Ga", 0.0, 0.25, 0.1879], ["Ga", 0.25, 0.0, 0.1879], ["Ga", 0.0, 0.75, 0.1879], ["Ga", 0.25, 0.5, 0.1879], ["Ga", 0.5, 0.25, 0.1879], ["Ga", 0.75, 0.0, 0.1879], ["Ga", 0.5, 0.75, 0.1879], ["Ga", 0.75, 0.5, 0.1879], ["Sb", 0.125, 0.125, 0.1409], ["Sb", 0.375, 0.375, 0.1409], ["Sb", 0.125, 0.625, 0.1409], ["Sb", 0.375, 0.875, 0.1409], ["Sb", 0.625, 0.125, 0.1409], ["Sb", 0.875, 0.375, 0.1409], ["Sb", 0.625, 0.625, 0.1409], ["Sb", 0.875, 0.875, 0.1409], ["Ga", 0.0008, 0.9983, 0.0934], ["Ga", 0.2538, 0.25, 0.0886], ["Ga", 0.9961, 0.5012, 0.0894], ["Ga", 0.246, 0.7568, 0.0944], ["Ga", 0.4974, 0.0012, 0.0898], ["Ga", 0.752, 0.2471, 0.0946], ["Ga", 0.4926, 0.5032, 0.0981], ["Ga", 0.7587, 0.746, 0.0938], ["Sb", 0.1175, 0.372, 0.0399], ["Sb", 0.386, 0.1332, 0.0375], ["Sb", 0.1282, 0.8802, 0.0436], ["Sb", 0.3739, 0.628, 0.0522], ["Sb", 0.6268, 0.3874, 0.0555], ["Sb", 0.8718, 0.1165, 0.0464], ["Sb", 0.6296, 0.8601, 0.0468], ["Sb", 0.8831, 0.6394, 0.0408], ["Ga", 0.0086, 0.2126, 0.9948], ["Ga", 0.2163, 0.034, 0.9954], ["Ga", 0.0214, 0.7593, 0.9874], ["Ga", 0.2305, 0.534, 0.004], ["Ga", 0.5444, 0.2701, 0.9972], ["Ga", 0.7828, 0.9521, 0.0024], ["Ga", 0.5273, 0.7067, 0.0032], ["Ga", 0.7267, 0.5226, 0.0056], ["O", 0.9264, 0.1506, 0.7271], ["O", 0.1388, 0.62, 0.4822], ["O", 0.05, 0.9565, 0.6294], ["Sc", 0.6925, 0.3689, 0.5463], ["O", 0.3361, 0.5316, 0.8233], ["O", 0.9328, 0.0049, 0.9003], ["O", 0.8003, 0.9513, 0.5734], ["Sc", 0.4788, 0.5075, 0.9383], ["Al", 0.9325, 0.3911, 0.5373], ["O", 0.189, 0.3033, 0.8409], ["Al", 0.0716, 0.9669, 0.5725], ["O", 0.9568, 0.515, 0.5119], ["O", 0.5641, 0.2396, 0.8909], ["Al", 0.8677, 0.4782, 0.8802], ["Al", 0.2585, 0.8132, 0.7498], ["O", 0.4969, 0.9109, 0.8078], ["O", 0.465, 0.0635, 0.7207], ["O", 0.2247, 0.7432, 0.7995], ["O", 0.8932, 0.8627, 0.9764], ["O", 0.0535, 0.3406, 0.558], ["O", 0.2735, 0.7546, 0.9074], ["O", 0.3, 0.9556, 0.7512], ["O", 0.7018, 0.0527, 0.709], ["Al", 0.0231, 0.7124, 0.6009], ["O", 0.3906, 0.3094, 0.831], ["O", 0.7283, 0.2633, 0.7096], ["O", 0.1143, 0.1254, 0.9752], ["O", 0.3956, 0.7533, 0.7485], ["Al", 0.7106, 0.545, 0.8], ["Al", 0.4479, 0.2249, 0.9198], ["Sc", 0.156, 0.4555, 0.5924], ["O", 0.0783, 0.7346, 0.65], ["O", 0.1679, 0.0462, 0.6887], ["Al", 0.3693, 0.0223, 0.9177], ["O", 0.5998, 0.8275, 0.582], ["Sc", 0.0497, 0.754, 0.791], ["Al", 0.2283, 0.6292, 0.9306], ["O", 0.1108, 0.8376, 0.7402], ["O", 0.7023, 0.8449, 0.8201], ["Sc", 0.3868, 0.5955, 0.7637], ["Al", 0.5514, 0.9243, 0.857], ["Sc", 0.0343, 0.0081, 0.8477], ["Sc", 0.5371, 0.3185, 0.8012], ["Sc", 0.7416, 0.017, 0.6188], ["O", 0.672, 0.2312, 0.9648], ["Al", 0.47, 0.1568, 0.6204], ["Al", 0.4649, 0.7798, 0.9115], ["O", 0.2858, 0.5617, 0.6342], ["O", 0.5538, 0.0038, 0.5171], ["O", 0.3483, 0.1133, 0.642], ["Al", 0.8095, 0.1467, 0.6988], ["O", 0.5747, 0.7449, 0.5079], ["Sc", 0.0184, 0.1095, 0.6432], ["Al", 0.7676, 0.3992, 0.7068], ["O", 0.813, 0.4188, 0.9845], ["O", 0.9602, 0.8823, 0.8137], ["Sc", 0.3083, 0.6777, 0.8475], ["Al", 0.3471, 0.3149, 0.7329], ["Al", 0.0426, 0.2999, 0.8439], ["O", 0.6726, 0.3235, 0.6003], ["O", 0.1581, 0.9354, 0.868], ["O", 0.5566, 0.4596, 0.8861], ["O", 0.9499, 0.6413, 0.762], ["O", 0.8313, 0.4998, 0.8277], ["O", 0.5309, 0.4553, 0.5299], ["O", 0.8513, 0.1152, 0.6479], ["O", 0.9629, 0.3005, 0.7981], ["Sc", 0.8169, 0.526, 0.6302], ["Sc", 0.1865, 0.0755, 0.7558], ["O", 0.2672, 0.7365, 0.523], ["O", 0.6746, 0.6287, 0.8491], ["O", 0.8048, 0.8552, 0.7362], ["Al", 0.1605, 0.4868, 0.754], ["O", 0.0049, 0.8265, 0.5699], ["O", 0.1073, 0.4993, 0.8041], ["O", 0.5973, 0.8134, 0.8887], ["O", 0.3356, 0.1568, 0.8937], ["O", 0.397, 0.8834, 0.4931], ["O", 0.6651, 0.4536, 0.6729], ["O", 0.5933, 0.5775, 0.9782], ["O", 0.0881, 0.1663, 0.4928], ["O", 0.8395, 0.4501, 0.5726], ["O", 0.4275, 0.916, 0.889], ["Al", 0.5215, 0.8623, 0.5322], ["Sc", 0.4555, 0.7637, 0.691], ["O", 0.7739, 0.1671, 0.8854], ["O", 0.4109, 0.8862, 0.5695], ["O", 0.6902, 0.6608, 0.7674], ["Al", 0.5958, 0.35, 0.6423], ["O", 0.4573, 0.9035, 0.6565], ["O", 0.7423, 0.984, 0.947], ["O", 0.7868, 0.4742, 0.7513], ["O", 0.5827, 0.8343, 0.7225], ["Sc", 0.6956, 0.7383, 0.6256], ["O", 0.9093, 0.5886, 0.9088], ["O", 0.2468, 0.2462, 0.5311], ["Al", 0.301, 0.8741, 0.5352], ["Al", 0.5361, 0.5744, 0.8497], ["O", 0.1053, 0.6149, 0.5745], ["O", 0.8263, 0.7673, 0.5179], ["O", 0.3783, 0.3484, 0.4849], ["O", 0.8174, 0.0955, 0.803], ["O", 0.5782, 0.1487, 0.7881], ["Sc", 0.3628, 0.3512, 0.5477], ["O", 0.8793, 0.4118, 0.6725], ["Al", 0.0799, 0.5445, 0.8551], ["O", 0.4555, 0.3349, 0.9549], ["O", 0.2766, 0.4042, 0.7656], ["O", 0.0821, 0.4908, 0.6479], ["O", 0.7734, 0.3858, 0.9036], ["Sc", 0.1763, 0.6169, 0.6709], ["Al", 0.1111, 0.2095, 0.544], ["Sc", 0.5802, 0.1735, 0.7227], ["O", 0.2567, 0.9635, 0.9442], ["O", 0.0514, 0.7908, 0.9272], ["O", 0.3129, 0.3628, 0.6848], ["O", 0.6915, 0.5977, 0.589], ["O", 0.832, 0.3166, 0.5117], ["Al", 0.2976, 0.2026, 0.8446], ["O", 0.0496, 0.4278, 0.7294], ["Sc", 0.3452, 0.9938, 0.6877], ["O", 0.2756, 0.8207, 0.6886], ["O", 0.4711, 0.577, 0.7125], ["O", 0.1953, 0.9529, 0.5485], ["Sc", 0.2361, 0.2183, 0.6662], ["O", 0.8345, 0.7965, 0.892], ["Al", 0.5627, 0.1242, 0.5464], ["O", 0.4802, 0.0934, 0.9414], ["O", 0.4857, 0.308, 0.7427], ["Sc", 0.5683, 0.7766, 0.7808], ["Al", 0.1952, 0.6146, 0.5328], ["Al", 0.9359, 0.166, 0.7799], ["Al", 0.5527, 0.5506, 0.6708], ["Al", 0.3485, 0.4378, 0.6421], ["O", 0.0693, 0.1196, 0.583], ["O", 0.0554, 0.0897, 0.7923], ["O", 0.4651, 0.2131, 0.5699], ["O", 0.0259, 0.6779, 0.8484], ["Al", 0.1791, 0.8654, 0.9127], ["O", 0.5776, 0.482, 0.8052], ["O", 0.2639, 0.493, 0.5452], ["Al", 0.282, 0.4031, 0.8204], ["Al", 0.9571, 0.7136, 0.894], ["O", 0.1962, 0.5692, 0.8833], ["Al", 0.6986, 0.1477, 0.8324], ["O", 0.9749, 0.9804, 0.5239], ["O", 0.7111, 0.5821, 0.5063], ["Sc", 0.1192, 0.8781, 0.6787], ["O", 0.5565, 0.6819, 0.6503], ["O", 0.321, 0.5375, 0.9549], ["O", 0.0774, 0.2629, 0.6608], ["Al", 0.6502, 0.3487, 0.8786], ["Sc", 0.82, 0.9267, 0.7919], ["O", 0.0032, 0.4236, 0.8688], ["O", 0.49, 0.4509, 0.6366], ["Sc", 0.6488, 0.1046, 0.921], ["O", 0.2845, 0.3478, 0.6069], ["Sc", 0.9356, 0.4679, 0.7799], ["Sc", 0.5863, 0.6096, 0.5433], ["Sc", 0.8146, 0.6838, 0.7306], ["O", 0.6265, 0.042, 0.8617], ["Sc", 0.4334, 0.0374, 0.7802], ["Al", 0.0217, 0.389, 0.6784], ["O", 0.8912, 0.6552, 0.6007], ["Al", 0.506, 0.9122, 0.6079], ["O", 0.2253, 0.5958, 0.7302], ["O", 0.5677, 0.0518, 0.6003], ["O", 0.779, 0.6473, 0.6714], ["O", 0.4712, 0.6738, 0.8142], ["Sc", 0.8429, 0.6078, 0.543], ["Al", 0.8888, 0.8773, 0.5431], ["Al", 0.713, 0.7595, 0.8642], ["O", 0.2676, 0.1978, 0.7277], ["O", 0.4523, 0.6408, 0.8917], ["O", 0.0118, 0.1788, 0.8687], ["O", 0.5403, 0.2276, 0.6591], ["O", 0.9096, 0.2285, 0.9486], ["Al", 0.696, 0.909, 0.7059], ["O", 0.1432, 0.64, 0.975], ["O", 0.7174, 0.8862, 0.6534], ["Al", 0.7898, 0.3135, 0.9523], ["O", 0.4622, 0.7798, 0.9631], ["Al", 0.8552, 0.9092, 0.9266], ["Al", 0.9073, 0.1472, 0.9029], ["O", 0.6524, 0.2121, 0.5205], ["O", 0.2994, 0.1086, 0.8059], ["O", 0.6822, 0.2956, 0.8294]]}, "structure_after_r2scan": {"lattice_angstrom": [[12.272, 0.0, 0.0], [0.0, 12.272, 0.0], [0.0, 0.0, 32.653]], "sites_fractional": [["Ga", 0.0288, 0.0364, 0.4756], ["Ga", 0.2446, 0.2536, 0.4743], ["Ga", 0.0225, 0.539, 0.4614], ["Ga", 0.2429, 0.7291, 0.4638], ["Ga", 0.4785, 0.9855, 0.464], ["Ga", 0.7519, 0.2326, 0.4748], ["Ga", 0.4837, 0.4445, 0.4716], ["Ga", 0.7167, 0.7314, 0.4786], ["Sb", 0.1235, 0.376, 0.4245], ["Sb", 0.3661, 0.1301, 0.4241], ["Sb", 0.1279, 0.8834, 0.427], ["Sb", 0.3882, 0.6114, 0.4256], ["Sb", 0.6363, 0.3652, 0.4242], ["Sb", 0.8753, 0.1147, 0.4257], ["Sb", 0.626, 0.8718, 0.4234], ["Sb", 0.8674, 0.6401, 0.4218], ["Ga", 0.9969, 0.25, 0.3778], ["Ga", 0.2505, 0.9992, 0.376], ["Ga", 0.0018, 0.7571, 0.3767], ["Ga", 0.2515, 0.4986, 0.3771], ["Ga", 0.5009, 0.2499, 0.3769], ["Ga", 0.749, 0.997, 0.376], ["Ga", 0.5005, 0.7469, 0.3766], ["Ga", 0.7537, 0.5023, 0.3764], ["Sb", 0.125, 0.125, 0.3289], ["Sb", 0.375, 0.375, 0.3289], ["Sb", 0.125, 0.625, 0.3289], ["Sb", 0.375, 0.875, 0.3289], ["Sb", 0.625, 0.125, 0.3289], ["Sb", 0.875, 0.375, 0.3289], ["Sb", 0.625, 0.625, 0.3289], ["Sb", 0.875, 0.875, 0.3289], ["Ga", 0.0, 0.0, 0.2819], ["Ga", 0.25, 0.25, 0.2819], ["Ga", 0.0, 0.5, 0.2819], ["Ga", 0.25, 0.75, 0.2819], ["Ga", 0.5, 0.0, 0.2819], ["Ga", 0.75, 0.25, 0.2819], ["Ga", 0.5, 0.5, 0.2819], ["Ga", 0.75, 0.75, 0.2819], ["Sb", 0.125, 0.375, 0.2349], ["Sb", 0.375, 0.125, 0.2349], ["Sb", 0.125, 0.875, 0.2349], ["Sb", 0.375, 0.625, 0.2349], ["Sb", 0.625, 0.375, 0.2349], ["Sb", 0.875, 0.125, 0.2349], ["Sb", 0.625, 0.875, 0.2349], ["Sb", 0.875, 0.625, 0.2349], ["Ga", 0.0, 0.25, 0.1879], ["Ga", 0.25, 0.0, 0.1879], ["Ga", 0.0, 0.75, 0.1879], ["Ga", 0.25, 0.5, 0.1879], ["Ga", 0.5, 0.25, 0.1879], ["Ga", 0.75, 0.0, 0.1879], ["Ga", 0.5, 0.75, 0.1879], ["Ga", 0.75, 0.5, 0.1879], ["Sb", 0.125, 0.125, 0.1409], ["Sb", 0.375, 0.375, 0.1409], ["Sb", 0.125, 0.625, 0.1409], ["Sb", 0.375, 0.875, 0.1409], ["Sb", 0.625, 0.125, 0.1409], ["Sb", 0.875, 0.375, 0.1409], ["Sb", 0.625, 0.625, 0.1409], ["Sb", 0.875, 0.875, 0.1409], ["Ga", 0.9997, 0.9987, 0.0932], ["Ga", 0.2528, 0.2523, 0.0886], ["Ga", 0.9958, 0.5015, 0.0892], ["Ga", 0.2455, 0.758, 0.0944], ["Ga", 0.4965, 0.0019, 0.09], ["Ga", 0.7511, 0.248, 0.0947], ["Ga", 0.4907, 0.5043, 0.0982], ["Ga", 0.7578, 0.7476, 0.0938], ["Sb", 0.1165, 0.3736, 0.0388], ["Sb", 0.3853, 0.1348, 0.0374], ["Sb", 0.1276, 0.8814, 0.0432], ["Sb", 0.3723, 0.629, 0.0518], ["Sb", 0.6254, 0.3886, 0.0558], ["Sb", 0.87, 0.1176, 0.0462], ["Sb", 0.6269, 0.8606, 0.0465], ["Sb", 0.8825, 0.6404, 0.0404], ["Ga", 0.0069, 0.215, 0.9953], ["Ga", 0.2147, 0.0364, 0.9961], ["Ga", 0.0197, 0.761, 0.9874], ["Ga", 0.2288, 0.5368, 0.0035], ["Ga", 0.542, 0.2726, 0.9976], ["Ga", 0.7815, 0.9533, 0.0032], ["Ga", 0.524, 0.7089, 0.0029], ["Ga", 0.7243, 0.5242, 0.0062], ["O", 0.9215, 0.159, 0.7278], ["O", 0.1402, 0.6197, 0.482], ["O", 0.0468, 0.9541, 0.6282], ["Sc", 0.6906, 0.369, 0.5455], ["O", 0.3236, 0.5355, 0.8182], ["O", 0.9302, 0.008, 0.9005], ["O", 0.8055, 0.953, 0.5738], ["Sc", 0.4765, 0.5105, 0.9386], ["Al", 0.9303, 0.392, 0.537], ["O", 0.184, 0.3092, 0.843], ["Al", 0.0713, 0.9676, 0.572], ["O", 0.9561, 0.5156, 0.5117], ["O", 0.5617, 0.2437, 0.8913], ["Al", 0.8631, 0.4834, 0.8803], ["Al", 0.2547, 0.8222, 0.7493], ["O", 0.4932, 0.9155, 0.808], ["O", 0.4634, 0.0652, 0.7216], ["O", 0.2223, 0.7488, 0.7984], ["O", 0.891, 0.8648, 0.9766], ["O", 0.0509, 0.3397, 0.5577], ["O", 0.2724, 0.7585, 0.9067], ["O", 0.291, 0.9646, 0.7521], ["O", 0.6994, 0.0565, 0.7111], ["Al", 0.0242, 0.7117, 0.5997], ["O", 0.3869, 0.3158, 0.8332], ["O", 0.7224, 0.2669, 0.7092], ["O", 0.111, 0.126, 0.9759], ["O", 0.3905, 0.7617, 0.7476], ["Al", 0.7064, 0.5488, 0.7999], ["Al", 0.4455, 0.2292, 0.92], ["Sc", 0.1522, 0.455, 0.5912], ["O", 0.0803, 0.7327, 0.6488], ["O", 0.1535, 0.0467, 0.6882], ["Al", 0.3662, 0.0265, 0.9184], ["O", 0.6022, 0.8395, 0.5826], ["Sc", 0.0455, 0.7558, 0.7899], ["Al", 0.2263, 0.6325, 0.9298], ["O", 0.1074, 0.833, 0.7383], ["O", 0.7002, 0.8487, 0.8196], ["Sc", 0.3799, 0.6045, 0.7616], ["Al", 0.5461, 0.9289, 0.8573], ["Sc", 0.0296, 0.0117, 0.8473], ["Sc", 0.5328, 0.3213, 0.8022], ["Sc", 0.7414, 0.0193, 0.6178], ["O", 0.6698, 0.2355, 0.9651], ["Al", 0.4672, 0.1623, 0.6196], ["Al", 0.4564, 0.7824, 0.9107], ["O", 0.2762, 0.5638, 0.6341], ["O", 0.5529, 0.007, 0.5173], ["O", 0.3439, 0.1182, 0.64], ["Al", 0.8055, 0.1507, 0.6991], ["O", 0.5764, 0.748, 0.5092], ["Sc", 0.0191, 0.1061, 0.6449], ["Al", 0.7606, 0.4034, 0.7061], ["O", 0.8121, 0.4221, 0.9847], ["O", 0.9575, 0.8861, 0.8124], ["Sc", 0.3048, 0.6797, 0.8459], ["Al", 0.3415, 0.3134, 0.7321], ["Al", 0.0378, 0.3052, 0.8446], ["O", 0.6676, 0.3285, 0.6003], ["O", 0.1538, 0.9399, 0.8679], ["O", 0.555, 0.4643, 0.8862], ["O", 0.943, 0.6457, 0.7614], ["O", 0.8271, 0.504, 0.8275], ["O", 0.5309, 0.4542, 0.5296], ["O", 0.8501, 0.1138, 0.6492], ["O", 0.9601, 0.3063, 0.7985], ["Sc", 0.8135, 0.5293, 0.6287], ["Sc", 0.18, 0.0854, 0.754], ["O", 0.2702, 0.7354, 0.5229], ["O", 0.6713, 0.6342, 0.8487], ["O", 0.8022, 0.8574, 0.7358], ["Al", 0.1553, 0.4821, 0.7541], ["O", 0.0058, 0.8259, 0.5689], ["O", 0.0974, 0.5047, 0.8029], ["O", 0.5907, 0.8158, 0.8876], ["O", 0.333, 0.16, 0.8939], ["O", 0.398, 0.8848, 0.4936], ["O", 0.6577, 0.4588, 0.6731], ["O", 0.5902, 0.579, 0.9782], ["O", 0.0948, 0.1634, 0.4926], ["O", 0.8363, 0.4517, 0.5718], ["O", 0.4228, 0.9208, 0.889], ["Al", 0.5224, 0.8655, 0.5328], ["Sc", 0.4523, 0.774, 0.6901], ["O", 0.7708, 0.1691, 0.8859], ["O", 0.4104, 0.8852, 0.5701], ["O", 0.6858, 0.6645, 0.7675], ["Al", 0.5895, 0.3564, 0.6417], ["O", 0.4569, 0.9152, 0.6568], ["O", 0.7402, 0.9879, 0.9479], ["O", 0.7814, 0.4782, 0.7507], ["O", 0.5813, 0.8383, 0.7227], ["Sc", 0.6922, 0.7442, 0.6248], ["O", 0.9033, 0.5946, 0.9086], ["O", 0.2455, 0.2487, 0.5324], ["Al", 0.302, 0.8737, 0.5351], ["Al", 0.5344, 0.5786, 0.8496], ["O", 0.1052, 0.6141, 0.5735], ["O", 0.8254, 0.769, 0.5179], ["O", 0.3766, 0.3471, 0.485], ["O", 0.815, 0.0994, 0.8039], ["O", 0.5729, 0.1535, 0.7887], ["Sc", 0.3636, 0.3531, 0.547], ["O", 0.8715, 0.4131, 0.6717], ["Al", 0.0757, 0.5489, 0.8543], ["O", 0.4546, 0.3392, 0.9551], ["O", 0.2598, 0.3873, 0.7664], ["O", 0.0719, 0.4878, 0.6457], ["O", 0.7711, 0.3889, 0.9038], ["Sc", 0.1641, 0.6078, 0.6715], ["Al", 0.1106, 0.2087, 0.5444], ["Sc", 0.5756, 0.1779, 0.7235], ["O", 0.2538, 0.9664, 0.9443], ["O", 0.0493, 0.7939, 0.9268], ["O", 0.3079, 0.372, 0.6854], ["O", 0.6897, 0.6034, 0.5884], ["O", 0.8313, 0.317, 0.5113], ["Al", 0.2925, 0.2084, 0.8456], ["O", 0.0425, 0.4326, 0.7277], ["Sc", 0.3396, 0.0056, 0.6877], ["O", 0.2766, 0.8361, 0.6884], ["O", 0.4672, 0.5866, 0.7113], ["O", 0.196, 0.9522, 0.5486], ["Sc", 0.2356, 0.232, 0.6607], ["O", 0.8308, 0.802, 0.8919], ["Al", 0.5607, 0.1281, 0.5457], ["O", 0.4774, 0.0975, 0.9418], ["O", 0.4787, 0.3108, 0.744], ["Sc", 0.5647, 0.7806, 0.7807], ["Al", 0.1967, 0.6145, 0.5324], ["Al", 0.9316, 0.1721, 0.7805], ["Al", 0.5484, 0.559, 0.6696], ["Al", 0.3449, 0.4443, 0.6422], ["O", 0.0712, 0.1195, 0.5838], ["O", 0.0516, 0.0957, 0.7921], ["O", 0.4637, 0.2176, 0.5691], ["O", 0.0213, 0.6819, 0.8481], ["Al", 0.1768, 0.8692, 0.9125], ["O", 0.5746, 0.4849, 0.8058], ["O", 0.2638, 0.4927, 0.5457], ["Al", 0.2777, 0.4041, 0.8199], ["Al", 0.9535, 0.7186, 0.8938], ["O", 0.1934, 0.5736, 0.8821], ["Al", 0.6963, 0.1511, 0.8336], ["O", 0.9763, 0.9828, 0.5238], ["O", 0.7105, 0.5827, 0.5057], ["Sc", 0.1178, 0.8776, 0.6776], ["O", 0.5514, 0.6903, 0.6488], ["O", 0.3183, 0.5406, 0.954], ["O", 0.0737, 0.264, 0.6606], ["Al", 0.6476, 0.3528, 0.879], ["Sc", 0.817, 0.9309, 0.791], ["O", 0.9989, 0.4293, 0.8693], ["O", 0.4853, 0.4589, 0.6354], ["Sc", 0.6463, 0.108, 0.9218], ["O", 0.2812, 0.3484, 0.6086], ["Sc", 0.9304, 0.4736, 0.7791], ["Sc", 0.5855, 0.6091, 0.542], ["Sc", 0.8081, 0.6869, 0.7296], ["O", 0.6219, 0.046, 0.8622], ["Sc", 0.4276, 0.0428, 0.7806], ["Al", 0.0131, 0.3878, 0.6774], ["O", 0.8927, 0.6542, 0.6], ["Al", 0.5041, 0.9195, 0.608], ["O", 0.2232, 0.5888, 0.73], ["O", 0.5658, 0.0586, 0.6001], ["O", 0.7732, 0.6508, 0.6703], ["O", 0.4664, 0.6758, 0.8133], ["Sc", 0.8425, 0.6094, 0.542], ["Al", 0.8907, 0.8783, 0.5423], ["Al", 0.709, 0.7649, 0.8641], ["O", 0.2732, 0.1919, 0.721], ["O", 0.4468, 0.6432, 0.8901], ["O", 0.0063, 0.1831, 0.8685], ["O", 0.5312, 0.2356, 0.6592], ["O", 0.9072, 0.2306, 0.949], ["Al", 0.694, 0.9134, 0.7059], ["O", 0.1419, 0.6429, 0.9744], ["O", 0.7163, 0.8913, 0.6537], ["Al", 0.7885, 0.3167, 0.9527], ["O", 0.4582, 0.7798, 0.9624], ["Al", 0.8524, 0.913, 0.9272], ["Al", 0.9043, 0.15, 0.9034], ["O", 0.6519, 0.2136, 0.5201], ["O", 0.2948, 0.1222, 0.8043], ["O", 0.6792, 0.2982, 0.83]]}, "definitions": "The barrier for holes is the channel's valence edge less the insulator's, and that for electrons is the insulator's conduction edge less the channel's. By our own rule, the glass's valence edge passes over one filled level for every 20 anions, which in oxides usually puts it 0.2 to 0.7 eV under the highest, and with nitrogen can put it further. Its conduction edge passes over up to as many empty levels that are spread over fewer than ten atoms.", "run_times": ["r²SCAN and HSE06 on the channel's crystal in our DFT code (8 atoms): 64 s on 16 vCPUs (AMD EPYC).", "melt, quench and vibrations of the glass with PET-MAD, 6 runs (120 atoms): 1,468 to 2,858 s each on 4 vCPUs (AMD EPYC, Intel Xeon).", "r²SCAN relaxation of the glass in our DFT code, 6 runs (120 atoms): 139 to 681 s each on 16 vCPUs (AMD EPYC).", "levels of the glass in our DFT code, once with HSE06 and twice with dielectric-dependent PBE0, 6 runs (120 atoms): 236 to 462 s each on 16 vCPUs (AMD EPYC, Intel Xeon).", "melt and quench of the insulator on the channel with PET-MAD, 10 runs (275 atoms): 734 to 2,001 s each on 16 vCPUs (AMD EPYC, Intel Xeon).", "r²SCAN relaxation of the stack in our DFT code, 10 runs (275 atoms): 296 to 465 s each on 16 vCPUs (AMD EPYC, Intel Xeon)."]}